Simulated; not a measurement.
{"material": "amorphous SiO₂/largely crystalline HfO₂ with an oxide layer of 75% Li and 25% W", "family": "dipole layers between amorphous silica and largely crystalline hafnia", "design": {"dopant": "Li", "codopant": "W", "share": 25}, "added_cations_1e14_per_cm2": {"Li": 5.44, "W": 1.81}, "method": "Learned potentials made this structure. NEP89 quenched the two films, and PET-MAD relaxed them, and then, with every mass set to 25 u, melted the middle of the stack at 5000 K, held it at 3200 K for 4.5 ps, cooled it to 1400 K in 9 ps and then to 100 K, and relaxed it. r²SCAN at 500 eV (PAW, Γ point, dipole correction) then relaxed it for up to 12 steps, towards 0.12 eV/Å. Atoms tagged 0 stayed where the potentials put them, and those tagged 2 moved as one body. The undoped stacks' and crystalline oxides' values were calculated beforehand in the DFT code, with the same PAW files. A threshold shift is the vacuum step of a blank, which is the same stack with a layer of HfO₂, less this stack's.", "check_against_measurements": "This method missed its check: for six elements, differences between mean shifts were 0.32 V off, where 0.25 was allowed and predicting no change gives 0.44. That supports a large change's direction, and not its size. The other quantities are unchecked. No measured shift was compared for Li. No measured shift was compared for W.", "limits": "There is no silicon channel, gate metal or fixed charge, and the layer was put at the interface by hand. The potentials have no explicit long-range electrostatics. PET-MAD's energies favour large dipoles more than r²SCAN's do, so it probably exaggerates differences between layers. The slab's free faces can set its gap. The melt's height is fixed by an assumed volume for each oxide, which the added thickness mostly repeats.", "note": "This is one small glass. Its step scatters from glass to glass by 0.6 to 1.2 V, depending on the layer, so only the mean of many is a prediction. A state's shares are as the DFT code divides it among the atoms, and another division would give other shares.", "zero_of_the_shifts": "The blank only adds HfO₂ to HfO₂, which should shift nothing, yet its vacuum step lies 0.26 ± 0.05 V from that of the stack with no layer, for an unknown cause. So the zero of these shifts is unsure by about that much, and those from the blank were mostly more negative than the measured ones.", "threshold_shift_of_all_cells_V": {"mean": -0.741, "standard_error": 0.079, "cells": 127, "mean_from_the_stack_with_no_layer": -0.474}, "r2SCAN": {"vacuum_step_hafnia_less_silica_eV": -1.807, "slab_gap_eV": 3.449, "highest_filled_state_shares": {"O": 0.96, "Si": 0.04, "Hf": 0.0, "W": 0.0, "Li": 0.0}, "lowest_empty_state_shares": {"O": 0.4, "Si": 0.02, "Hf": 0.01, "W": 0.56, "Li": 0.01}, "threshold_shift_V": 0.163, "largest_force_left_eV_per_angstrom": 0.112, "dopants": {"Li": {"effective_coordination_number": 2.82, "oxygen_bond_angstrom": 1.966, "share_of_its_oxygens_on_Si": 0.59, "share_of_its_oxygens_on_Hf": 0.29}, "W": {"effective_coordination_number": 4.14, "oxygen_bond_angstrom": 1.803, "share_of_its_oxygens_on_Si": 0.44, "share_of_its_oxygens_on_Hf": 0.11}}, "Si_O_Si_bridges": 44, "oxygens_on_one_Si": 9, "O_O_bonds": 0}, "structure_from_the_learned_potentials": {"cell_angstrom": [10.5, 10.5, 28.0], "elements": "O Si Si O O Si Si O O Si O O Si O O O O O Si O O O O O O O O O Si O O Si O O O Si Si O O O Si O O O Si O O Si O O Si Si Si O Si O O O O Si O O Si Si Si O Si Si O O O O O O Hf O Hf Hf O O O O Hf Hf O Hf O O O O O O Hf Hf O O Hf Hf O O Hf O O Hf Hf O O O O Hf Hf O O Hf O O Hf O O O O O Hf O O Hf O Hf O Hf O O O O Hf O O O Hf O O O O Hf W O Li O O Li Li W O O Li Li O O Li O O", "tags": "01110100000101101000111101010101000000001111011110100011100101011101100111221122212122111222121122112212222111121121112212121211122222121122112111111111111111111", "positions_angstrom": [[0.079, 10.281, 7.686], [9.896, 4.643, 10.322], [5.646, 6.288, 9.947], [0.664, 3.623, 9.843], [1.404, 2.57, 7.482], [7.022, 3.764, 9.054], [5.028, 10.358, 7.05], [2.867, 2.865, 5.372], [10.083, 4.404, 7.706], [9.795, 4.608, 6.094], [2.537, 8.238, 8.454], [8.522, 3.938, 9.73], [1.362, 2.436, 5.861], [8.156, 7.814, 11.314], [4.567, 1.089, 10.877], [9.0, 10.304, 5.527], [6.228, 7.732, 9.506], [5.268, 10.115, 8.63], [1.043, 3.939, 8.282], [8.203, 4.44, 5.743], [8.375, 9.276, 9.081], [5.705, 6.263, 11.57], [1.712, 10.148, 11.329], [0.127, 8.765, 9.914], [4.459, 1.349, 6.747], [9.676, 9.673, 12.245], [0.972, 0.906, 5.47], [4.099, 9.082, 10.829], [0.024, 10.211, 6.049], [8.89, 3.773, 15.001], [4.045, 9.175, 6.517], [4.636, 2.726, 10.92], [6.815, 3.069, 7.526], [0.403, 8.743, 5.527], [2.076, 5.134, 7.887], [9.358, 0.05, 8.738], [3.682, 5.298, 8.109], [0.218, 3.483, 5.334], [10.279, 6.094, 5.644], [7.656, 1.917, 5.408], [5.845, 6.642, 13.142], [2.678, 8.43, 13.013], [0.025, 6.082, 9.975], [3.282, 3.28, 10.302], [0.621, 7.326, 6.268], [4.113, 5.737, 9.645], [4.715, 3.217, 12.496], [5.099, 10.215, 10.253], [6.595, 9.911, 10.89], [2.228, 7.192, 6.057], [2.646, 8.756, 11.425], [4.264, 2.882, 6.218], [7.805, 0.562, 6.272], [8.265, 0.832, 7.817], [0.132, 9.937, 10.988], [6.052, 3.017, 10.118], [6.536, 5.308, 9.024], [6.435, 10.212, 6.268], [4.238, 3.925, 7.476], [3.699, 8.534, 14.309], [4.31, 6.599, 7.356], [2.001, 7.431, 10.734], [3.308, 7.849, 7.066], [3.995, 4.29, 13.534], [1.019, 7.542, 9.296], [9.991, 0.697, 10.108], [7.058, 3.302, 5.955], [7.391, 8.655, 10.161], [2.817, 5.12, 12.876], [5.545, 3.432, 5.339], [0.199, 7.421, 7.852], [9.754, 4.419, 11.976], [9.845, 7.127, 19.03], [10.204, 7.286, 13.706], [4.325, 3.606, 21.14], [0.443, 3.608, 22.615], [6.039, 8.867, 18.582], [3.454, 7.248, 17.208], [5.74, 5.36, 20.658], [3.211, 5.355, 20.852], [2.885, 0.104, 22.663], [4.748, 8.798, 17.069], [6.988, 1.854, 22.241], [0.584, 5.325, 18.589], [8.462, 5.356, 20.853], [6.989, 8.854, 22.241], [2.239, 1.755, 16.715], [9.881, 0.113, 18.983], [8.152, 9.302, 14.185], [8.134, 7.104, 22.664], [5.694, 3.608, 22.613], [5.738, 1.858, 20.655], [3.562, 3.385, 17.01], [1.74, 8.853, 22.242], [7.148, 3.646, 18.655], [9.854, 3.563, 18.942], [1.739, 5.354, 22.243], [4.326, 7.106, 21.142], [7.451, 8.856, 17.051], [9.897, 8.845, 17.066], [1.739, 1.855, 22.241], [0.444, 0.108, 22.614], [4.764, 1.78, 16.979], [9.577, 3.605, 21.141], [9.576, 7.107, 21.141], [0.443, 7.11, 22.617], [0.489, 1.859, 20.657], [0.615, 2.491, 13.733], [9.832, 5.422, 17.053], [8.561, 7.136, 17.425], [5.94, 5.347, 18.542], [3.212, 8.854, 20.853], [1.848, 6.858, 18.402], [8.609, 3.575, 17.177], [8.135, 0.104, 22.663], [1.866, 3.797, 18.151], [8.608, 0.087, 17.399], [4.605, 3.564, 18.918], [2.884, 7.102, 22.665], [3.211, 1.857, 20.852], [7.147, 7.068, 18.853], [8.461, 8.856, 20.853], [3.426, 0.031, 17.118], [2.885, 3.604, 22.666], [2.206, 8.887, 17.082], [9.575, 0.106, 21.14], [7.19, 0.115, 18.852], [6.056, 1.842, 18.532], [9.932, 1.819, 16.986], [4.324, 0.106, 21.14], [5.693, 0.11, 22.613], [0.49, 5.36, 20.658], [8.462, 1.856, 20.851], [5.693, 7.109, 22.616], [0.783, 8.888, 18.501], [0.49, 8.859, 20.657], [4.626, 0.089, 18.936], [4.617, 7.085, 18.998], [6.99, 5.354, 22.242], [5.74, 8.858, 20.658], [4.488, 5.338, 16.998], [7.291, 5.459, 16.882], [8.135, 3.604, 22.665], [0.825, 1.878, 18.39], [8.766, 8.065, 13.123], [8.501, 1.972, 12.89], [2.188, 2.042, 14.754], [3.208, 7.251, 15.202], [5.14, 8.021, 13.636], [7.984, 0.236, 12.623], [2.792, 5.087, 11.022], [9.564, 3.226, 13.428], [3.62, 9.98, 15.026], [3.556, 3.551, 14.945], [5.911, 5.384, 15.651], [1.845, 6.598, 13.582], [7.422, 6.753, 13.563], [5.26, 5.338, 13.951], [1.85, 2.141, 10.437], [7.475, 1.805, 16.97], [1.896, 0.185, 18.674]]}, "structure_after_r2SCAN": {"cell_angstrom": [10.5, 10.5, 28.0], "elements": "O Si Si O O Si Si O O Si O O Si O O O O O Si O O O O O O O O O Si O O Si O O O Si Si O O O Si O O O Si O O Si O O Si Si Si O Si O O O O Si O O Si Si Si O Si Si O O O O O O Hf O Hf Hf O O O O Hf Hf O Hf O O O O O O Hf Hf O O Hf Hf O O Hf O O Hf Hf O O O O Hf Hf O O Hf O O Hf O O O O O Hf O O Hf O Hf O Hf O O O O Hf O O O Hf O O O O Hf W O Li O O Li Li W O O Li Li O O Li O O", "tags": "01110100000101101000111101010101000000001111011110100011100101011101100111221122212122111222121122112212222111121121112212121211122222121122112111111111111111111", "positions_angstrom": [[0.079, 10.281, 7.686], [9.9, 4.658, 10.272], [5.735, 6.232, 9.854], [0.66, 3.62, 9.833], [1.404, 2.57, 7.482], [7.043, 3.773, 9.008], [5.028, 10.358, 7.05], [2.867, 2.865, 5.372], [10.083, 4.404, 7.706], [9.795, 4.608, 6.094], [2.537, 8.238, 8.454], [8.518, 3.954, 9.721], [1.362, 2.436, 5.861], [8.166, 7.818, 11.339], [4.557, 1.067, 10.807], [9.0, 10.304, 5.527], [6.257, 7.72, 9.512], [5.268, 10.115, 8.63], [1.043, 3.939, 8.282], [8.203, 4.44, 5.743], [8.387, 9.276, 9.095], [6.003, 5.983, 11.426], [1.762, 10.071, 11.335], [0.15, 8.741, 9.903], [4.459, 1.349, 6.747], [9.755, 9.609, 12.246], [0.972, 0.906, 5.47], [4.134, 9.032, 10.789], [0.024, 10.211, 6.049], [9.266, 3.412, 14.771], [4.045, 9.175, 6.517], [4.656, 2.696, 10.83], [6.815, 3.069, 7.526], [0.403, 8.743, 5.527], [2.076, 5.134, 7.887], [9.358, 0.05, 8.738], [3.682, 5.298, 8.109], [0.218, 3.483, 5.334], [10.279, 6.094, 5.644], [7.656, 1.917, 5.408], [6.106, 6.435, 12.973], [2.81, 8.285, 12.946], [0.025, 6.088, 9.939], [3.292, 3.277, 10.263], [0.621, 7.326, 6.268], [4.177, 5.72, 9.632], [4.822, 3.113, 12.401], [5.109, 10.188, 10.238], [6.604, 9.903, 10.893], [2.228, 7.192, 6.057], [2.689, 8.68, 11.38], [4.264, 2.882, 6.218], [7.805, 0.562, 6.272], [8.265, 0.832, 7.817], [0.182, 9.905, 10.974], [6.058, 3.026, 10.045], [6.58, 5.312, 8.845], [6.435, 10.212, 6.268], [4.238, 3.925, 7.476], [4.005, 8.287, 14.077], [4.31, 6.599, 7.356], [2.025, 7.365, 10.695], [3.308, 7.849, 7.066], [4.155, 4.201, 13.429], [1.032, 7.524, 9.277], [10.029, 0.669, 10.11], [7.058, 3.302, 5.955], [7.41, 8.646, 10.176], [2.976, 5.051, 12.808], [5.545, 3.432, 5.339], [0.199, 7.421, 7.852], [9.798, 4.407, 11.921], [10.438, 6.694, 18.707], [10.331, 7.255, 13.716], [4.927, 3.168, 20.819], [1.045, 3.171, 22.293], [6.622, 8.424, 18.251], [4.041, 6.834, 16.898], [6.343, 4.923, 20.336], [3.813, 4.918, 20.531], [3.487, -0.333, 22.342], [5.33, 8.383, 16.736], [7.591, 1.417, 21.919], [1.164, 4.899, 18.277], [9.064, 4.918, 20.531], [7.592, 8.416, 21.919], [2.762, 1.364, 16.445], [10.446, -0.316, 18.64], [8.26, 9.23, 14.209], [8.736, 6.666, 22.343], [6.296, 3.171, 22.291], [6.34, 1.421, 20.334], [4.083, 3.004, 16.765], [2.342, 8.416, 21.921], [7.718, 3.204, 18.371], [10.426, 3.128, 18.639], [2.342, 4.917, 21.922], [4.928, 6.668, 20.82], [8.036, 8.382, 16.752], [10.488, 8.415, 16.736], [2.342, 1.417, 21.919], [1.046, -0.329, 22.292], [5.304, 1.412, 16.658], [10.179, 3.168, 20.819], [10.178, 6.67, 20.819], [1.045, 6.672, 22.295], [1.091, 1.422, 20.336], [0.868, 2.229, 13.178], [10.426, 4.969, 16.73], [9.149, 6.686, 17.107], [6.522, 4.921, 18.225], [3.814, 8.417, 20.531], [2.436, 6.395, 18.057], [9.16, 3.137, 16.914], [8.737, -0.333, 22.342], [2.437, 3.36, 17.932], [9.164, -0.356, 17.041], [5.186, 3.151, 18.621], [3.486, 6.665, 22.344], [3.813, 1.42, 20.53], [7.743, 6.624, 18.548], [9.063, 8.418, 20.531], [3.97, -0.34, 16.852], [3.488, 3.167, 22.345], [2.81, 8.482, 16.867], [10.177, -0.331, 20.818], [7.766, -0.322, 18.497], [6.62, 1.408, 18.201], [10.492, 1.402, 16.643], [4.927, -0.331, 20.818], [6.295, -0.328, 22.292], [1.093, 4.922, 20.337], [9.064, 1.419, 20.529], [6.295, 6.671, 22.295], [1.342, 8.469, 18.192], [1.092, 8.421, 20.335], [5.218, -0.328, 18.622], [5.212, 6.668, 18.68], [7.592, 4.917, 21.921], [6.342, 8.421, 20.336], [5.084, 4.927, 16.685], [7.875, 5.014, 16.597], [8.738, 3.167, 22.344], [1.368, 1.448, 18.086], [8.892, 8.025, 13.118], [8.629, 1.811, 12.567], [2.345, 1.868, 14.551], [3.61, 6.958, 14.938], [5.378, 7.849, 13.27], [7.832, 0.145, 12.584], [2.842, 5.08, 10.978], [9.777, 2.981, 13.122], [4.057, 9.708, 14.814], [3.731, 3.387, 14.791], [6.574, 4.974, 15.283], [2.032, 6.501, 13.556], [7.639, 6.583, 13.529], [5.487, 5.172, 13.81], [1.831, 2.204, 10.598], [8.026, 1.38, 16.649], [2.456, -0.217, 18.4]]}, "run_times": ["melt and quench of 2 cells with the learned potential PET-MAD, 64 runs (161 atoms): 2,930 to 5,419 s each on 4 vCPUs (AMD EPYC, Intel Xeon).", "r²SCAN relaxation, 127 runs (161 atoms): 95 to 744 s each on 16 vCPUs (AMD EPYC, Intel Xeon).", "HSE06 single point, 4 runs (161 atoms): 447 to 603 s each on 16 vCPUs (AMD EPYC, Intel Xeon)."]}